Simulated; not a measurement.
{"formula": "RbHoSe2", "space_group": "R-3m", "property": "surface energy and band edges", "of": {"face": "(1 0 -1 1)", "termination": "half a plane of Rb, with Se at 0.83 Å beneath it as cut"}, "method": {"name": "r²SCAN+rVV10 on a slab, with HSE06 for the band edges that are marked so", "program": "our DFT code", "known_error": "In our tests on ten faces, ionisation energies were on average 0.4 eV off in HSE06 and 0.8 in r²SCAN, and up to 1.1 and 1.7 too low (MgO), and seven faces' affinities 0.3 and 0.4 eV off on average, and up to 0.9 and 1.2; the surface energy is untested."}, "notes": ["The cut leaves half of one plane on each side, and a face that ends in a whole plane can have very different values.", "The cut breaks 9.0 Rb–Se (3.40 Å) and 6.0 Ho–Se (2.86 Å) bonds per nm², for the two new faces together.", "The band edges leave out the 4f levels of Ho, which may really lie in the gap and set the ionisation energy or the affinity.", "The slab is bare and stoichiometric. A learned potential (PET-OMat) chose its cut and starting positions, from which r²SCAN+rVV10 relaxed it, with its middle held. A reconstruction may have been missed.", "The remaining notes are on the crystal's structure and ground state.", "Ho is calculated as trivalent, with its 4f electrons held in the core, so their moment and levels are left out. Its PAW file is pslibrary's, regenerated with an added f projector that was set by agreement with VASP.", "The gap in r²SCAN+rVV10 is usually too narrow, but the 4f levels that are left out, above all Pr's and Tb's, can really lie inside a wide gap, and make the real one narrower still."], "values": {"surface_energy_J_per_m2": 0.63, "ionisation_energy_eV": 4.39, "electron_affinity_eV": 2.15, "ionisation_energy_hse06_eV": 4.64, "electron_affinity_hse06_eV": 1.92, "gap_at_face_eV": 2.25, "tensile_surface_stress_averaged_over_directions_N_per_m": 0.5, "outer_atoms_move_out_from_slab_middle_A": {"Rb": 0.24}}, "structure": {"cell": {"a": 4.168, "c": 23.672}, "sites": [["Rb", "3a", 0, 0, 0], ["Ho", "3b", 0, 0, 0.5], ["Se", "6c", 0, 0, 0.2321]], "relaxed_in": "r²SCAN+rVV10", "starting_structure": "a measured one from the Crystallography Open Database", "slab": {"atoms": 48, "thickness_A": 21.4, "surface_cell": {"a": 8.25, "b": 8.34, "gamma": 75.4}}}, "ground_state": {"method": "r²SCAN+rVV10", "program": "our DFT code", "energy_above_hull_meV_per_atom": 0, "magnetic_order_without_4f_moments": "none"}, "run_times": {"this_property": ["The learned potential PET-OMat, first guess at the structure, which DFT may not use (4 atoms): 10 s on 4 vCPUs (AMD EPYC).", "The learned potential PET-OMat, screening and relaxations of candidate slabs, 3 runs (at most 128 atoms): from 27 s (1 face) to 2.4 min (13 faces) on 16 vCPUs (AMD EPYC), summing to 3.4 min.", "Our DFT code, r²SCAN+rVV10 relaxation in a fixed cell, 6 runs (cell with vacuum): from 9 s (16 atoms, 12 k-points, 4 steps) to 36 s (32 atoms, 4 k-points, 6 steps) on 16 vCPUs, summing to 2.0 min.", "Our DFT code, r²SCAN+rVV10 single point, 6 runs (cell with vacuum): from 10 s (20 atoms, 15 k-points) to 76 s (48 atoms, 9 k-points) on 16 vCPUs, summing to 2.6 min.", "Our DFT code, r²SCAN+rVV10 single point, 6 runs: from 12 s (4 atoms, 120 k-points) to 46 s (20 atoms, 6 k-points, cell with vacuum) on 4 vCPUs (Intel Xeon), summing to 2.8 min.", "Our DFT code, r²SCAN+rVV10 single point with band energies, 3 runs (cell with vacuum): from 28 s (24 atoms, 15 k-points, bands at 26 k-points) to 66 s (48 atoms, 9 k-points, bands at 20 k-points) on 16 vCPUs, summing to 2.2 min.", "Our DFT code, r²SCAN+rVV10 single point with band energies, 2 runs (4 atoms, bands at 1 k-point): 6 s (100 k-points) and 6 s (64 k-points) on 4 vCPUs (Intel Xeon).", "Our DFT code, HSE06 single point with band energies (4 atoms, 100 k-points, bands at 1 k-point): 20 s on 16 vCPUs (AMD EPYC).", "Our DFT code, HSE06 single point, 3 runs (cell with vacuum): from 2.1 min (16 atoms, 6 k-points) to 42 min (32 atoms, 4 k-points) on 16 vCPUs (AMD EPYC), summing to 47 min.", "Together these used 16 vCPU-hours.", "These runs were for 3 cuts of its faces together."]}}